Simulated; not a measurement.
{"formula": "Sc4Ni3Zn", "space_group": "P4/mmm", "property": "surface energy and work function", "of": {"face": "(1 0 1)", "termination": "half a plane of Ni, with 2 Sc at 0.92 Å beneath it as cut"}, "method": {"name": "r²SCAN on a slab", "program": "dft", "known_error": "In our r²SCAN tests, work functions were 0.2 eV too low on average and up to 0.7 (37 faces of 16 crystals), and five elements' mean surface energies within 21% of measurement; compounds' are untested."}, "notes": ["The slab has no spin, so any moment that Ni would take up at the face is left out.", "The surface stress is rough: in our test on one face of a metal, it went from 0.8 to 1.9 N/m with the mesh and the thickness.", "The cut leaves half of one plane on each side, and a face that ends in a whole plane can have very different values.", "The slab is bare and stoichiometric. A learned potential (PET-OMat) chose its cut and starting positions, from which r²SCAN relaxed it. A reconstruction may have been missed, and no other thickness was tried."], "structure": {"cell": {"a": 4.491, "c": 6.452}, "sites": [["Sc", "4i", 0, 0.5, 0.2418], ["Ni", "1a", 0, 0, 0], ["Ni", "1b", 0, 0, 0.5], ["Ni", "1c", 0.5, 0.5, 0], ["Zn", "1d", 0.5, 0.5, 0.5]], "relaxed_in": "r²SCAN", "starting_structure": "a calculated one from the Alexandria database", "slab": {"atoms": 48, "thickness_A": 11.1, "surface_cell": {"a": 7.86, "b": 8.98, "gamma": 90.0}}}, "values": {"surface_energy_J_per_m2": 1.53, "work_function_eV": 3.29, "tensile_surface_stress_averaged_over_directions_N_per_m": 1.6, "outer_atoms_move_out_from_slab_middle_A": {"Ni": -0.52}}, "ground_state": {"method": "r²SCAN", "program": "dft", "energy_above_hull_meV_per_atom": 19, "magnetic_order": "none"}, "notes_on_the_results": {"notes": ["The cut breaks 28.3 Sc–Ni (2.73 to 2.80 Å), 17.0 Sc–Sc (3.12 to 3.33 Å), 8.5 Ni–Ni (3.18 to 3.23 Å), 8.5 Ni–Zn (3.18 to 3.23 Å) and 5.7 Sc–Zn (2.80 Å) bonds per nm², for the two new faces together.", "Another cut of this face gives 1.6 J/m², as the mean of its two sides.", "Another cut of this face gives 1.56 J/m²."]}, "run_times": {"this_property": ["The learned potential PET-OMat, first guess at the structure, which DFT may not use (8 atoms): 8 s on 4 vCPUs (Intel Xeon).", "The learned potential PET-OMat, screening and relaxations of candidate slabs, 4 runs (at most 112 atoms): from 29 s (1 face) to 5.0 min (13 faces) on 16 vCPUs, summing to 7.1 min.", "r²SCAN relaxation in a fixed cell, 5 runs (cell with vacuum): from 15 s (16 atoms, 81 k-points, 4 steps) to 2.6 min (48 atoms, 25 k-points, 7 steps) on 16 vCPUs (AMD EPYC), summing to 5.7 min.", "r²SCAN single point, 5 runs: from 29 s (16 atoms, 882 k-points) to 3.0 min (48 atoms, 49 k-points, cell with vacuum) on 16 vCPUs (AMD EPYC), summing to 6.4 min.", "r²SCAN single point, 4 runs: from 17 s (8 atoms, 1,859 k-points) to 45 s (8 atoms, 1,638 k-points) on 4 vCPUs (AMD EPYC), summing to 2.3 min.", "Together these used 5.3 vCPU-hours.", "These runs were for 5 cuts of its faces together."]}}